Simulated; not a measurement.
{"material": "amorphous SiO₂/largely crystalline HfO₂ with an oxide layer of 75% Sr and 25% Ge", "family": "dipole layers between amorphous silica and largely crystalline hafnia", "design": {"dopant": "Ge", "codopant": "Sr", "share": 75}, "added_cations_1e14_per_cm2": {"Ge": 1.81, "Sr": 5.44}, "method": "Learned potentials made this structure. NEP89 quenched the two films, and PET-MAD relaxed them, and then, with every mass set to 25 u, melted the middle of the stack at 5000 K, held it at 3200 K for 4.5 ps, cooled it to 1400 K in 9 ps and then to 100 K, and relaxed it. r²SCAN at 500 eV (PAW, Γ point, dipole correction) then relaxed it for up to 12 steps, towards 0.12 eV/Å. Atoms tagged 0 stayed where the potentials put them, and those tagged 2 moved as one body. The undoped stacks' and crystalline oxides' values were calculated beforehand in the DFT code, with the same PAW files. A threshold shift is the vacuum step of a blank, which is the same stack with a layer of HfO₂, less this stack's.", "check_against_measurements": "This method missed its check: for six elements, differences between mean shifts were 0.32 V off, where 0.25 was allowed and predicting no change gives 0.44. That supports a large change's direction, and not its size. The other quantities are unchecked. No measured shift was compared for Ge. Measured with Sr alone, in other stacks: the most negative of five caps of unknown dose (Kirsch et al., Applied Physics Letters, 2008), whose shifts were 0.25 to 0.6 V in size (Sivasubramani et al., VLSI Symposium 2007).", "limits": "There is no silicon channel, gate metal or fixed charge, and the layer was put at the interface by hand. The potentials have no explicit long-range electrostatics. PET-MAD's energies favour large dipoles more than r²SCAN's do, so it probably exaggerates differences between layers. The slab's free faces can set its gap. The melt's height is fixed by an assumed volume for each oxide, which the added thickness mostly repeats.", "note": "This is one small glass. Its step scatters from glass to glass by 0.6 to 1.2 V, depending on the layer, so only the mean of many is a prediction. A state's shares are as the DFT code divides it among the atoms, and another division would give other shares.", "zero_of_the_shifts": "The blank only adds HfO₂ to HfO₂, which should shift nothing, yet its vacuum step lies 0.26 ± 0.05 V from that of the stack with no layer, for an unknown cause. So the zero of these shifts is unsure by about that much, and those from the blank were mostly more negative than the measured ones.", "threshold_shift_of_all_cells_V": {"mean": -0.923, "standard_error": 0.083, "cells": 128, "mean_from_the_stack_with_no_layer": -0.659}, "r2SCAN": {"vacuum_step_hafnia_less_silica_eV": -0.649, "slab_gap_eV": 3.344, "highest_filled_state_shares": {"O": 0.94, "Si": 0.02, "Hf": 0.02, "Sr": 0.01, "Ge": 0.0}, "lowest_empty_state_shares": {"O": 0.56, "Si": 0.11, "Hf": 0.0, "Sr": 0.01, "Ge": 0.32}, "threshold_shift_V": -1.274, "largest_force_left_eV_per_angstrom": 0.09, "dopants": {"Ge": {"effective_coordination_number": 3.92, "oxygen_bond_angstrom": 1.753, "share_of_its_oxygens_on_Si": 0.75, "share_of_its_oxygens_on_Hf": 0.12}, "Sr": {"effective_coordination_number": 5.88, "oxygen_bond_angstrom": 2.542, "share_of_its_oxygens_on_Si": 0.56, "share_of_its_oxygens_on_Hf": 0.52}}, "Si_O_Si_bridges": 40, "oxygens_on_one_Si": 16, "O_O_bonds": 0}, "structure_from_the_learned_potentials": {"cell_angstrom": [10.5, 10.5, 29.0], "elements": "O O O O O Si O Si O O O O Si O Si O Si O Si O O O O Si O Si Si Si O Si O O O Si O Si Si O Si Si O O Si O O Si O Si O O O O O O O Si Si O O O O Si O O O O O O Si O O Si O O O O Hf O Hf Hf Hf Hf O O O O O O O Hf O O O O O O Hf O Hf Hf O O O O O O Hf O O O O Hf O Hf O O O Hf O Hf O O O O Hf O O O O O Hf Hf Hf O O Hf Hf O O Hf O Hf Hf Hf Sr Sr Sr O Sr Sr O O O Sr Ge O O O O Ge O O", "tags": "111010001010100110011111111010010001111111010010001100111010000001000010112111222221212221211121221211112122112121212222221122122212111112112112111111111111111111", "positions_angstrom": [[4.423, 3.381, 12.511], [2.301, 7.991, 10.178], [6.23, 7.292, 11.768], [7.817, 4.798, 8.034], [10.024, 3.534, 12.123], [1.522, 1.25, 6.284], [5.402, 3.393, 7.777], [4.64, 0.647, 6.415], [1.489, 7.951, 15.331], [2.52, 8.545, 5.464], [4.104, 4.302, 9.862], [1.077, 5.396, 6.764], [5.107, 10.359, 9.363], [9.558, 6.74, 7.996], [8.636, 4.002, 6.878], [9.135, 1.107, 9.129], [2.442, 8.259, 11.83], [3.071, 0.876, 6.17], [10.462, 2.067, 8.637], [2.108, 9.785, 12.266], [8.07, 8.934, 11.147], [7.528, 6.865, 9.563], [8.674, 2.852, 16.693], [0.913, 2.924, 11.549], [1.205, 1.67, 12.524], [8.818, 4.29, 11.34], [7.262, 2.874, 15.883], [1.106, 8.886, 6.181], [8.03, 0.931, 11.913], [4.436, 5.568, 5.782], [0.708, 10.421, 5.721], [0.644, 2.572, 9.987], [4.964, 9.688, 5.781], [10.241, 6.297, 6.576], [1.336, 2.779, 5.678], [8.56, 9.938, 12.313], [4.894, 6.931, 12.616], [7.822, 3.171, 10.564], [1.281, 6.633, 14.303], [0.932, 0.125, 12.985], [3.972, 8.275, 12.46], [9.482, 5.154, 10.135], [2.011, 4.146, 6.31], [2.075, 4.024, 11.563], [1.316, 8.785, 7.808], [4.153, 4.334, 8.262], [7.863, 4.999, 12.358], [5.995, 3.208, 6.253], [0.04, 7.7, 5.798], [4.352, 5.691, 7.403], [8.923, 0.048, 16.351], [5.255, 6.674, 14.154], [7.597, 3.036, 6.147], [9.241, 5.176, 5.909], [3.49, 10.038, 9.509], [3.676, 4.31, 11.466], [6.906, 8.009, 10.496], [9.753, 3.099, 7.619], [5.899, 8.949, 9.619], [5.626, 4.54, 5.388], [3.855, 8.33, 7.702], [4.02, 8.399, 6.073], [4.667, 7.1, 5.336], [5.421, 1.825, 5.649], [1.115, 1.322, 7.829], [6.099, 0.94, 10.173], [2.792, 3.655, 7.664], [5.012, 0.698, 7.999], [2.661, 8.774, 8.725], [3.067, 4.83, 5.268], [10.332, 5.953, 14.344], [8.626, 5.834, 8.964], [2.13, 0.358, 19.994], [0.604, 2.72, 18.383], [2.172, 2.064, 23.73], [9.162, 5.657, 20.093], [3.842, 9.422, 19.535], [5.631, 8.381, 19.937], [7.422, 8.461, 23.303], [2.171, 5.875, 22.208], [0.422, 8.462, 23.306], [0.422, 3.211, 23.305], [7.422, 6.988, 21.915], [9.318, 0.396, 19.958], [0.421, 9.713, 21.721], [0.37, 8.245, 17.898], [0.423, 1.74, 21.916], [5.673, 7.316, 23.729], [0.422, 4.463, 21.723], [5.715, 7.018, 18.447], [9.17, 9.755, 23.677], [4.359, 5.419, 17.88], [2.138, 5.144, 19.86], [5.928, 2.616, 16.781], [9.171, 2.064, 23.729], [5.875, 3.198, 19.598], [3.923, 8.461, 23.307], [7.421, 1.738, 21.915], [5.431, 1.587, 18.446], [5.671, 5.875, 22.207], [8.913, 3.112, 19.443], [2.399, 2.559, 16.195], [7.409, 5.705, 18.041], [4.183, 8.134, 17.78], [2.172, 7.314, 23.732], [9.16, 8.392, 19.713], [5.671, 0.626, 22.205], [9.172, 7.314, 23.731], [7.335, 0.738, 18.334], [0.535, 0.208, 17.732], [3.92, 4.461, 21.724], [0.548, 9.45, 19.596], [7.421, 9.712, 21.72], [0.02, 9.207, 16.111], [3.92, 9.711, 21.722], [9.121, 7.77, 16.153], [2.169, 9.756, 23.68], [2.171, 0.626, 22.206], [0.422, 6.989, 21.916], [9.172, 0.626, 22.204], [5.672, 2.065, 23.73], [5.671, 4.507, 23.682], [3.561, 2.668, 18.824], [10.494, 5.47, 17.86], [7.422, 3.21, 23.306], [3.922, 1.739, 21.917], [6.051, 9.722, 15.728], [3.921, 6.987, 21.919], [7.42, 4.462, 21.722], [2.169, 4.506, 23.682], [7.457, 4.447, 19.624], [9.172, 5.875, 22.207], [7.41, 9.573, 19.596], [3.89, 0.284, 17.911], [6.959, 4.164, 14.986], [2.212, 1.566, 17.81], [4.064, 4.408, 19.575], [9.171, 4.504, 23.679], [2.211, 8.286, 19.74], [9.286, 1.478, 18.158], [5.672, 9.756, 23.679], [0.21, 4.364, 19.512], [9.075, 7.093, 18.087], [3.922, 3.21, 23.307], [4.263, 4.243, 15.336], [0.382, 3.952, 15.72], [4.079, 8.686, 15.26], [7.322, 1.604, 14.792], [6.628, 2.918, 12.828], [2.193, 6.696, 17.684], [1.602, 7.21, 12.759], [5.557, 0.368, 20.094], [10.142, 10.009, 12.216], [7.913, 6.438, 14.295], [7.52, 10.4, 15.294], [2.313, 5.569, 15.001], [0.759, 10.452, 14.569], [3.982, 5.847, 11.862], [8.07, 9.516, 13.8], [7.804, 1.452, 10.228], [5.684, 5.712, 20.108], [7.287, 8.256, 18.04]]}, "structure_after_r2SCAN": {"cell_angstrom": [10.5, 10.5, 29.0], "elements": "O O O O O Si O Si O O O O Si O Si O Si O Si O O O O Si O Si Si Si O Si O O O Si O Si Si O Si Si O O Si O O Si O Si O O O O O O O Si Si O O O O Si O O O O O O Si O O Si O O O O Hf O Hf Hf Hf Hf O O O O O O O Hf O O O O O O Hf O Hf Hf O O O O O O Hf O O O O Hf O Hf O O O Hf O Hf O O O O Hf O O O O O Hf Hf Hf O O Hf Hf O O Hf O Hf Hf Hf Sr Sr Sr O Sr Sr O O O Sr Ge O O O O Ge O O", "tags": "111010001010100110011111111010010001111111010010001100111010000001000010112111222221212221211121221211112122112121212222221122122212111112112112111111111111111111", "positions_angstrom": [[4.18, 3.445, 12.493], [2.271, 7.978, 10.105], [6.245, 7.384, 11.783], [7.817, 4.798, 8.034], [9.943, 3.537, 12.122], [1.522, 1.25, 6.284], [5.402, 3.393, 7.777], [4.64, 0.647, 6.415], [1.24, 7.969, 15.014], [2.52, 8.545, 5.464], [4.074, 4.288, 9.854], [1.077, 5.396, 6.764], [5.093, 10.354, 9.356], [9.558, 6.74, 7.996], [8.636, 4.002, 6.878], [9.17, 1.04, 9.048], [2.411, 8.322, 11.716], [3.071, 0.876, 6.17], [10.462, 2.067, 8.637], [2.118, 9.854, 12.173], [8.119, 8.953, 10.964], [7.489, 6.834, 9.542], [8.402, 2.905, 16.322], [0.86, 3.023, 11.512], [1.241, 1.76, 12.43], [8.766, 4.268, 11.26], [7.025, 2.903, 15.472], [1.106, 8.886, 6.181], [8.055, 0.94, 11.789], [4.436, 5.568, 5.782], [0.708, 10.421, 5.721], [0.601, 2.623, 9.969], [4.964, 9.688, 5.781], [10.241, 6.297, 6.576], [1.336, 2.779, 5.678], [8.598, 9.949, 12.138], [4.84, 7.03, 12.548], [7.882, 3.135, 10.377], [1.071, 6.646, 14.014], [0.931, 0.211, 12.846], [3.946, 8.365, 12.296], [9.504, 5.162, 10.119], [2.011, 4.146, 6.31], [1.933, 4.212, 11.469], [1.316, 8.785, 7.808], [4.153, 4.334, 8.262], [7.679, 4.954, 12.138], [5.995, 3.208, 6.253], [0.04, 7.7, 5.798], [4.352, 5.691, 7.403], [8.717, 0.102, 16.022], [5.073, 6.783, 14.096], [7.597, 3.036, 6.147], [9.241, 5.176, 5.909], [3.479, 10.041, 9.508], [3.548, 4.413, 11.418], [6.903, 8.014, 10.448], [9.753, 3.099, 7.619], [5.877, 8.939, 9.578], [5.626, 4.54, 5.388], [3.855, 8.33, 7.702], [4.02, 8.399, 6.073], [4.667, 7.1, 5.336], [5.421, 1.825, 5.649], [1.115, 1.322, 7.829], [6.093, 0.942, 10.152], [2.792, 3.655, 7.664], [5.012, 0.698, 7.999], [2.661, 8.774, 8.725], [3.067, 4.83, 5.268], [10.115, 6.003, 13.921], [8.626, 5.834, 8.964], [1.876, 0.387, 19.533], [0.34, 2.737, 17.927], [1.889, 2.099, 23.254], [8.879, 5.706, 19.608], [3.564, 9.439, 19.08], [5.35, 8.388, 19.475], [7.139, 8.497, 22.828], [1.887, 5.911, 21.732], [0.138, 8.498, 22.83], [0.139, 3.247, 22.83], [7.139, 7.024, 21.44], [9.04, 0.431, 19.52], [0.138, 9.749, 21.245], [0.108, 8.22, 17.519], [0.139, 1.776, 21.44], [5.39, 7.352, 23.254], [0.139, 4.498, 21.247], [5.434, 7.034, 17.978], [8.886, 9.791, 23.201], [4.093, 5.415, 17.428], [1.864, 5.145, 19.372], [5.659, 2.587, 16.299], [8.888, 2.099, 23.253], [5.615, 3.215, 19.09], [3.639, 8.497, 22.831], [7.138, 1.774, 21.439], [5.149, 1.592, 17.973], [5.388, 5.91, 21.732], [8.651, 3.148, 19.025], [2.146, 2.573, 15.755], [7.129, 5.714, 17.563], [3.888, 8.148, 17.342], [1.888, 7.35, 23.256], [8.866, 8.436, 19.275], [5.388, 0.661, 21.729], [8.888, 7.35, 23.255], [7.061, 0.769, 17.897], [0.296, 0.198, 17.35], [3.636, 4.497, 21.248], [0.286, 9.469, 19.166], [7.138, 9.748, 21.244], [-0.225, 9.211, 15.782], [3.636, 9.747, 21.246], [8.875, 7.792, 15.774], [1.886, 9.792, 23.204], [1.888, 0.662, 21.73], [0.139, 7.025, 21.441], [8.888, 0.662, 21.728], [5.388, 2.101, 23.254], [5.388, 4.542, 23.206], [3.298, 2.663, 18.366], [10.203, 5.466, 17.389], [7.138, 3.246, 22.83], [3.639, 1.775, 21.441], [5.823, 9.847, 15.278], [3.638, 7.023, 21.444], [7.136, 4.498, 21.247], [1.885, 4.542, 23.207], [7.179, 4.466, 19.156], [8.889, 5.911, 21.731], [7.118, 9.594, 19.13], [3.609, 0.274, 17.391], [6.709, 4.186, 14.588], [1.944, 1.573, 17.357], [3.794, 4.405, 19.112], [8.888, 4.54, 23.203], [1.946, 8.307, 19.321], [9.036, 1.508, 17.759], [5.389, 9.792, 23.203], [-0.068, 4.384, 19.04], [8.797, 7.097, 17.695], [3.638, 3.246, 22.831], [4.043, 4.268, 15.027], [0.122, 3.929, 15.254], [3.749, 8.999, 15.019], [7.184, 1.641, 14.381], [6.388, 2.887, 12.463], [1.927, 6.667, 17.234], [1.55, 7.237, 12.534], [5.254, 0.381, 19.612], [10.179, 10.07, 12.033], [7.693, 6.443, 14.056], [7.338, 10.459, 14.951], [2.037, 5.558, 14.743], [0.728, 10.54, 14.418], [3.991, 5.928, 11.743], [8.086, 9.502, 13.597], [7.827, 1.414, 10.111], [5.411, 5.731, 19.633], [7.004, 8.274, 17.584]]}, "run_times": ["melt and quench of 2 cells with the learned potential PET-MAD, 64 runs (162 atoms): 2,434 to 6,188 s each on 4 vCPUs (AMD EPYC, Intel Xeon).", "r²SCAN relaxation, 128 runs (162 atoms): 106 to 1,242 s each on 16 vCPUs (AMD EPYC, Intel Xeon).", "HSE06 single point, 4 runs (162 atoms): 413 to 866 s each on 16 vCPUs (AMD EPYC, Intel Xeon)."]}